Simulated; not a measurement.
{"formula": "FeNi6Ag", "space_group": "P4/mmm", "property": "relaxed structure and formation energy", "method": {"name": "r²SCAN", "program": "dft", "known_error": "On magnetic metals in our tests, it missed measured formation enthalpies by 0.08 eV per atom and volumes by 2% on average. Its competing phases and elements may have used any of our builds. Put on one zero, their energies agreed within 0.13 meV per atom in nine of ten, but about one magnetic run in fifty ended in another state."}, "notes": ["A learned potential took the relaxation's first steps, and DFT finished it. No distortion of lower symmetry was looked for, except any that an order of spins or orbitals brings, so the crystal may be unstable against one.", "The hull is built from a list of measured and predicted phases of these elements, in the same method. Most of those were relaxed by a learned potential and then loosely by DFT, which in a few left the potential's cell as it was.", "In our tests the cohesive energies of 22 transition metals missed by 0.4 eV per atom on average, and a compound carries its elements' errors in proportion.", "The states at the Fermi level are averaged over about 0.1 eV.", "A label such as Ni1 counts that element's sites, in the structure's order.", "The formation energy is relative to ferromagnetic bcc Fe, ferromagnetic fcc Ni and fcc Ag.", "Our list of phases has no other structure of this formula, so none was compared.", "r²SCAN puts the magnetic metals Cr, Fe and Co too low in energy beside many of their compounds, so one that has been made can seem unstable, most of all where that element is among its competing phases. In our tests, the formation energies of CoSb, Co₂P, Zr₂Co, HfCo₂, FeGe, FeSi and Cr₃Si lay about 0.1 to 0.2 eV per atom above measured ones, but those of Pt's alloys with Cr or Fe (CrPt₃, FePt, FePt₃ and Fe₃Pt) lay about as far below.", "r²SCAN can give a metal moments that are too large, or that the real one lacks, and can choose the wrong order."], "values": {"formation_energy_eV_per_atom": 0.067, "energy_above_hull_meV_per_atom": 134, "cohesive_energy_eV_per_atom": 4.36, "band_gap_eV": 0.0, "states_at_fermi_level_per_eV_per_atom": 0.76, "unenhanced_sommerfeld_coefficient_mJ_per_K2_per_mol_of_atoms": 1.8, "density_g_per_cm3": 9.33, "volume_Å3_per_atom": 11.48, "magnetic_order": "ferromagnetic", "kind_of_order_is_decided_in_this_method": true, "net_moment_μB_per_formula_unit": 6.96, "dimensions_of_bonding": 3, "is_polar": false, "nearest_neighbours_Å": {"Fe–Ni": 2.46, "Ni–Ni": 2.46, "Ni–Ag": 2.53}, "neighbours": {"Fe": "12 Ni (8 at 2.46 and 4 at 2.53 Å) [cuboctahedron]", "Ni1": "8 Ni at 2.46 Å and 4 Fe at 2.53 Å [cuboctahedron]", "Ni2": "4 Ag at 2.53 Å and 8 Ni at 2.61 Å [cuboctahedron]", "Ni3": "2 Fe at 2.46 Å, 8 Ni (2 at 2.46, 4 at 2.53 and 2 at 2.61 Å) and 2 Ag at 2.61 Å [cuboctahedron]", "Ag": "12 Ni (4 at 2.53 and 8 at 2.61 Å) [cuboctahedron]"}, "shortest_distances_of_other_pairs_Å": {"Fe–Ag": 3.57, "Fe–Fe": 3.58, "Ag–Ag": 3.58}, "lowest_mixture_of_other_formulas": [{"formula": "FeNi8", "space_group": "I4/mmm", "share_of_atoms": 0.675, "formation_energy_eV_per_atom": -0.06, "structure_is_from": "Alexandria"}, {"formula": "FeNi3", "space_group": "Pm-3m", "share_of_atoms": 0.2, "formation_energy_eV_per_atom": -0.13, "structure_is_from": "the Materials Project"}, {"formula": "Ag", "share_of_atoms": 0.125}], "energy_above_that_mixture_meV_per_atom": 134}, "structure": {"cell": {"a": 3.584, "c": 7.149}, "sites": [["Fe", "1a", 0, 0, 0], ["Ni", "1c", 0.5, 0.5, 0], ["Ni", "1d", 0.5, 0.5, 0.5], ["Ni", "4i", 0, 0.5, 0.2354], ["Ag", "1b", 0, 0, 0.5]], "relaxed_in": "r²SCAN", "before_relaxation": {"source": "a guess, made by putting other elements into a known structure and scaling its cell", "space_group": "P4/mmm", "cell": {"a": 3.604, "c": 7.175}, "sites": [["Fe", "1a", 0, 0, 0], ["Ni", "1c", 0.5, 0.5, 0], ["Ni", "1d", 0.5, 0.5, 0.5], ["Ni", "4i", 0, 0.5, 0.2379], ["Ag", "1b", 0, 0, 0.5]]}}, "run_times": {"relaxation_and_ground_state": ["The learned potential PET-OMat, first guess at the structure, which DFT may not use (8 atoms): 15 s on 4 vCPUs (AMD EPYC).", "r²SCAN single point, 9 runs: from 9 s (8 atoms, 100 k-points, spin-polarised) to 95 s (16 atoms, 243 k-points, spin-polarised, light settings) on 4 vCPUs (AMD EPYC), summing to 4.7 min.", "r²SCAN single point, 4 runs (spin-polarised): from 22 s (16 atoms, 256 k-points, light settings) to 31 s (16 atoms, 484 k-points) on 16 vCPUs (AMD EPYC), summing to 1.8 min.", "r²SCAN relaxation, 3 runs (spin-polarised): from 10 s (8 atoms, 432 k-points, 4 steps) to 21 s (16 atoms, 256 k-points, 5 steps) on 16 vCPUs (AMD EPYC), summing to 49 s.", "r²SCAN single point with band energies (8 atoms, 968 k-points, bands at 234 k-points, spin-polarised): 20 s on 16 vCPUs (AMD EPYC).", "Together these used 67 vCPU-minutes."]}}